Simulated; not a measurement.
{"formula": "Ca2YAgS4", "space_group": "P2/m", "property": "lattice thermal conductivity", "of": {"temperature_K": 600}, "method": {"name": "the phonons' Boltzmann equation with three-phonon, four-phonon and isotope scattering, and wave-like tunnelling between branches, on forces from r²SCAN", "program": "The DFT code, phono3py 4.13 and FourPhonon 1.3, with our own scripts for the force constants", "known_error": "In our tests near 300 K, some in PBEsol, crystals that were too anharmonic for this method or had imaginary modes came out at 0.3 to 4 times the measured value."}, "notes": ["The crystal is taken as perfectly ordered, and any mixing of its elements on one kind of site, as in a solid solution, would usually lower the conductivity, and greatly if their masses differ widely.", "Wavevectors q are in the reciprocal axes of the conventional cell.", "The remaining notes are on the crystal's structure and ground state.", "r²SCAN puts Cu's and Ag's filled d levels too high, so such a compound's gap is typically 0.6 to 1.1 eV too narrow, and can close."], "caution": "Some of these results are doubtful; see the notes after them.", "values": {"conductivity_W_per_m_K": null}, "structure": {"cell": {"a": 6.87, "b": 4.003, "c": 6.863, "beta": 109.38}, "sites": [["Ag", "1a", 0, 0, 0], ["Ca", "1e", 0.5, 0.5, 0], ["Ca", "1g", 0.5, 0, 0.5], ["Y", "1f", 0, 0.5, 0.5], ["S", "2m", 0.2446, 0, 0.7402], ["S", "2n", 0.2463, 0.5, 0.2568]], "relaxed_in": "r²SCAN", "starting_structure": "a calculated one from the Alexandria database"}, "ground_state": {"method": "r²SCAN", "program": "dft", "energy_above_hull_meV_per_atom": 47, "magnetic_order": "none"}, "notes_on_the_results": {"notes": ["The conductivity isn't settled, since at 600 K the calculated widths of its phonons are on average 30.6% of their frequencies, counting none as over 100%, and we trust this perturbation theory only up to 8%. Without four-phonon scattering, whose calculated rates are unsure once they are so high, the mean width would be 11.2%. The fitted force constants give no imaginary phonon.", "The solution itself came to 0.53 W/(m K), as a mean over directions. That and the figures below may be far off, and count as no values. In our tests, crystals that were too anharmonic mostly came out at 0.4 to 0.9 times their measured conductivities, but CuI at 4 times. The force constants were fitted to the forces in 178 randomly displaced supercells, with Born charges found by perturbation theory with r²SCAN.", "By direction, the solution came to 0.53 W/(m K) along a, 0.60 along b and 0.49 along c, and its principal values are 0.45, 0.54 and 0.60. The lowest lies 24° from the normal to a and b.", "The heat capacity is 1.83 MJ/(m³ K). In displacements as large as classical thermal motion's, the cubic forces are 27% of the harmonic ones. The strongest bonds set that figure, which says little of a loosely held atom. Over all the modes, most of which carry little heat, the phonons' widths are on average 30.6% of their frequencies, and would be 11.2% without four-phonon scattering. Four-phonon collisions make 41% of the scattering of those that carry the heat.", "Half of the heat is carried by phonons below 135 cm⁻¹, and nine tenths below 286, in a spectrum that reaches 340. Half is carried by free paths of over 0.43 nm, in modes that hold 10% of the heat capacity. Half is carried by phonons that are faster than 1.8 km/s, and half by those that live longer than 0.25 ps. These medians follow whichever modes still carry the heat, so more scattering can raise them.", "By frequency, in steps of 50 cm⁻¹ from zero, the shares of the heat are 3, 27, 27, 15, 11, 11 and 6%. By branch, counted from the lowest at each wavevector, the first 6 carry 0, 1, 0, 16, 8 and 9%, and the other 18 together 64%.", "These are the 8 modes with the largest shares of the heat on this mesh of 1,377 wavevectors, each with its number of equivalent wavevectors, its frequency, speed and lifetime, and their joint share: branch 6 at q = (1/9, 2/17, −1/9), ×4, 73 cm⁻¹, 5.3 km/s, 0.48 ps, 0.6%; branch 2 at q = (1/9, 0, 0), ×2, 17 cm⁻¹, 2.8 km/s, 1.8 ps, 0.5%; branch 4 at q = (5/9, 1/17, −4/9), ×4, 57 cm⁻¹, 1.9 km/s, 3.1 ps, 0.5%; branch 4 at q = (5/9, 0, −4/9), ×2, 56 cm⁻¹, 2.5 km/s, 3.0 ps, 0.4%; branch 7 at q = (2/9, 3/17, −1/9), ×4, 108 cm⁻¹, 4.5 km/s, 0.43 ps, 0.4%; branch 7 at q = (2/9, 3/17, −2/9), ×4, 111 cm⁻¹, 4.0 km/s, 0.56 ps, 0.3%; branch 6 at q = (1/9, 1/17, −1/9), ×4, 57 cm⁻¹, 3.7 km/s, 0.60 ps, 0.3%; branch 5 at q = (4/9, 1/17, −4/9), ×4, 73 cm⁻¹, 2.5 km/s, 1.1 ps, 0.3%. The modes nearest Γ also stand for the longer waves that the mesh misses, so their shares, and those of the lowest frequencies, depend on the mesh. The four-phonon rates are sampled at random, so the lifetime and share of a mode that is scattered mostly that way can be far off.", "It would be 51% higher without four-phonon scattering, the same with one isotope of each element, and the same by relaxation times, which treat every collision as resisting the flow. Tunnelling between modes gives 65% of it, or 0.34 W/(m K), which is left out of the shares of the heat above. In grains of 100 nm, whose walls scatter every phonon, it is 0.53 W/(m K), or 100% as much. That includes 0.34 W/(m K) of tunnelling, which was calculated again with the walls' scattering added to the modes' widths. Of the heat in those grains, tunnelling aside, half is carried below 135 cm⁻¹ and nine tenths below 286, and the lowest three branches carry 2%. With tunnelling, the conductivity within such a grain is 0.53 W/(m K) along a, 0.60 along b and 0.49 along c. Tunnelling isn't calculated again for the mean values without four-phonon scattering and with one isotope of each element, but is held at 0.34 W/(m K).", "By the fitted force constants, the lowest optical mode at Γ is 22 cm⁻¹, moving the atoms mostly along b, with 72% of its kinetic energy on Ag and 12% on Y; and the lowest mode of the waves that double the cell, at q = (1/2, 0, 1/2), is 20 cm⁻¹, moving the atoms mostly along b, with 99% of its kinetic energy on Ag. Under 40 cm⁻¹ the fit can be off by tens of cm⁻¹, and can hide a weak instability. A mode can be low because its atoms are heavy, so these shares needn't show which atom is held most loosely.", "At 600 K its phonons are strongly damped. Heat then also shifts their frequencies, which is left out, and can change the value by a third or more.", "A separate calculation of its harmonic spectrum, by frozen waves, found no imaginary mode at its own wavevectors."]}, "run_times": {"this_property": ["Drawing of randomly displaced supercells: 1 s on 4 vCPUs (AMD EPYC).", "r²SCAN single point, 76 runs: from 8 s (40 atoms, 2×2×2 k-mesh) to 21 s (40 atoms, 8 k-points) on 16 vCPUs, summing to 13 min.", "r²SCAN single point, 106 runs: from 7 s (24 atoms, 2×2×2 k-mesh) to 28 s (32 atoms, 12 k-points) on 4 vCPUs (AMD EPYC), summing to 29 min.", "r²SCAN DFPT permittivity and Born charges with their ground state (8 atoms, 80 k-points, further k-points of its own for the field's response): 21 s on 16 vCPUs (AMD EPYC).", "phono3py and FourPhonon, phonon Boltzmann transport with three-phonon scattering and randomly sampled four-phonon processes, after a fit of force constants to given forces (8 atoms, 1,377 three-phonon q-points): 6.2 min on 16 vCPUs (AMD EPYC).", "Together these used 7.2 vCPU-hours."]}}